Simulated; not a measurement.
{"material": "amorphous Ge₂₉As₂₁Te₄₂Se₈", "nominal_atomic_percent": {"As": 21.0, "Ge": 29.0, "Se": 8.0, "Te": 42.0}, "how_its_cells_were_made": "A learned potential (a NEP) cooled 6 melts of about 100 atoms (starting temperature 1200 K) at 0.7 K/ps, under 0.3 GPa, and another, PET-MAD, annealed them. VASP, in r²SCAN+rVV10 without spin, then relaxed each glass's atoms and volume at 0 K. The melts were cooled under a load, which was chosen to bring six trial glasses near their measured densities. So fast a quench leaves more disorder than a real glass has, and the composition may really crystallise or unmix.", "cell": "Number 5 of 6. One cell's values scatter about the glass's.", "atoms_in_the_cell": {"As": 20, "Ge": 28, "Se": 8, "Te": 41}, "structure": {"method": "A learned potential's quench, last relaxed in r²SCAN+rVV10 by our DFT code.", "cubic_cell_side_angstrom": 14.511, "positions_angstrom": {"As": [[12.17, 4.63, 2.03], [9.14, 7.64, 4.47], [3.16, 5.84, 8.6], [12.44, 6.71, 3.36], [5.69, 13.04, 10.71], [12.08, 7.52, 6.7], [11.01, 5.94, 5.21], [8.08, 13.12, 11.31], [10.6, 8.27, 2.58], [8.74, 14.31, 9.18], [11.65, 5.92, 0.02], [9.67, 12.22, 8.1], [2.87, 10.35, 0.51], [2.2, 12.77, 0.46], [3.13, 11.11, 3.36], [8.34, 13.94, 3.73], [4.74, 3.08, 0.57], [3.73, 8.73, 3.22], [6.08, 13.32, 4.5], [0.94, 8.82, 0.59]], "Ge": [[4.88, 10.44, 6.46], [6.44, 4.22, 10.24], [5.16, 7.29, 8.59], [12.13, 12.39, 8.76], [13.78, 0.67, 2.28], [14.09, 10.55, 11.37], [4.73, 1.56, 8.44], [10.63, 13.8, 1.24], [10.91, 11.17, 12.24], [6.21, 8.77, 14.48], [12.67, 4.76, 8.73], [3.42, 1.5, 10.74], [5.31, 11.94, 2.59], [0.08, 4.57, 1.54], [1.58, 10.26, 8.59], [4.26, 4.76, 6.47], [4.05, 8.36, 5.58], [11.87, 14.15, 5.09], [1.3, 8.31, 3.02], [14.04, 4.03, 12.37], [3.13, 10.49, 12.58], [14.32, 0.82, 9.85], [7.89, 5.1, 2.14], [4.02, 5.39, 1.56], [13.79, 11.56, 3.0], [7.72, 1.64, 2.86], [9.53, 6.68, 1.07], [10.24, 4.3, 10.87]], "Se": [[5.93, 6.13, 2.9], [12.84, 14.29, 0.3], [5.53, 0.55, 11.89], [5.89, 6.96, 6.27], [12.08, 1.59, 3.65], [0.47, 13.58, 3.61], [0.65, 5.51, 13.91], [14.26, 5.45, 10.47]], "Te": [[5.75, 10.32, 12.38], [13.75, 13.57, 7.05], [11.22, 12.12, 3.42], [5.14, 2.04, 2.98], [6.92, 9.87, 2.28], [13.71, 4.91, 6.42], [2.87, 1.71, 6.56], [1.25, 2.25, 1.75], [3.03, 12.09, 5.86], [13.27, 9.98, 8.79], [6.31, 13.87, 8.1], [4.17, 4.01, 11.43], [12.16, 8.91, 12.46], [2.01, 12.84, 12.32], [4.77, 13.32, 0.47], [7.12, 3.8, 14.43], [10.06, 9.34, 6.22], [0.76, 1.75, 12.3], [8.93, 3.61, 4.03], [9.62, 11.66, 14.42], [7.04, 6.75, 10.28], [1.54, 13.11, 9.07], [8.22, 2.61, 11.22], [1.95, 7.47, 6.88], [11.7, 2.47, 9.49], [9.42, 0.26, 5.98], [1.27, 5.73, 3.57], [5.0, 9.92, 8.97], [13.42, 10.46, 0.64], [12.24, 13.29, 11.26], [1.33, 2.75, 8.6], [7.23, 11.18, 5.57], [10.75, 6.52, 8.78], [8.99, 10.78, 10.35], [1.75, 8.82, 11.06], [4.22, 7.16, 14.01], [8.73, 1.4, 0.47], [11.48, 3.62, 13.25], [8.44, 7.77, 13.5], [6.42, 3.5, 7.67], [14.27, 9.63, 4.69]]}}, "density": {"method": "The volume that VASP's r²SCAN+rVV10 gave after the learned potential's quench.", "known_error": "It was about 4% under the measured density in 32 chalcogenide glasses and films.", "g_per_cm3": 5.11}, "thermal_conductivity": {"method": "Calculated by the harmonic theory of Allen and Feldman, in r²SCAN+rVV10 without spin, by our plane-wave PAW DFT code. That relaxed the cell's atoms again at its volume, to 0.003 eV/Å, and found its force constants by perturbation theory, at 300 eV and Γ. They were interpolated to 4×4×4 wavevectors. The long-ranged forces of the Born charges are left out in this cell, where the filled and empty levels at that k-point, which may be a defect's, lie within 0.5 eV, and the levels there are smeared by 0.05 eV. A mode's diffusivity sums its couplings to the others by the heat flux, and we gave that sum's delta function a Gaussian's standard deviation of 0.35 meV, which is four spacings of the lower half of the modes. The modes have Bose–Einstein statistics, and the structure is frozen at every temperature. Anharmonicity, the long free paths of sound waves, any electrons' heat and a film's interfaces are left out.", "known_error": "It usually reads low, and it failed its check on changes. For about 35 chalcogenide glasses and films at room temperature, it gave a median of about 0.75 of the measured value, and 0.6 to 1.15 for eight in ten. Most bulk selenides read about 0.7, as did Ge₂Sb₂Te₅, the best-measured film, while one laboratory's films and two Te-rich glasses mostly read high. It followed the changes among bulk Ge–Ga–Se glasses, but among like tellurides it did worse than assuming none. Other temperatures are unchecked, and many such glasses soften or crystallise below 600 K.", "at_300_k_w_per_m_k": 0.13, "along_x_y_and_z_at_300_k_w_per_m_k": [0.124, 0.13, 0.136], "by_temperature_w_per_m_k": {"100 K": 0.121, "150 K": 0.126, "200 K": 0.128, "250 K": 0.129, "300 K": 0.13, "400 K": 0.13, "500 K": 0.131, "600 K": 0.131}}, "run_times": ["r²SCAN+rVV10 relaxation, perturbation theory and Allen–Feldman sums in our DFT code (97 atoms): 1,149 s on 16 vCPUs (AMD EPYC)."]}